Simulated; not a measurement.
{"formula": "Pd12In3Bi", "space_group": "P4/mmm", "property": "relaxed structure and formation energy", "method": {"name": "r²SCAN", "program": "our DFT code", "known_error": "On alloys and other crystals with few anions or none in our tests, it missed measured formation enthalpies by 0.05 eV per atom and volumes by 1.5% on average. Its competing phases and elements may have used any of our builds. Put on one zero, their energies agreed within 0.13 meV per atom in nine of ten, but about one magnetic run in fifty ended in another state."}, "notes": ["A learned potential took the relaxation's first steps, and DFT finished it. No distortion of lower symmetry was looked for, except any that an order of spins or orbitals brings, so the crystal may be unstable against one.", "The values with spin–orbit coupling rest on a further run, with no atom moved. All the others leave it out. In our tests on six compounds, our DFT code and VASP differed by 0.01 eV per atom on average in the coupling's effect on the formation energy.", "The hull is built from a list of measured and predicted phases of these elements, in the same method. Most of those were relaxed by a learned potential and then loosely by DFT, which in a few left the potential's cell as it was.", "In our tests the cohesive energies of 22 transition metals missed by 0.4 eV per atom on average, and a compound carries its elements' errors in proportion.", "Without spin–orbit coupling, which lowers free atoms of Tl, Pb, Bi and Po, the cohesive energy is too high.", "The states at the Fermi level are averaged over about 0.1 eV.", "A label such as Pd1 counts that element's sites, in the structure's order.", "The formation energy is relative to fcc Pd (ferromagnetic in r²SCAN, unlike the real metal; the moments lower that metal by about 10 meV per Pd atom), tetragonal In and rhombohedral Bi.", "Our list of phases has no other structure of this formula, so none was compared."], "structure": {"cell": {"a": 4.016, "c": 16.151}, "sites": [["Pd", "1a", 0, 0, 0], ["Pd", "1b", 0, 0, 0.5], ["Pd", "2g", 0, 0, 0.2483], ["Pd", "4i", 0, 0.5, 0.1233], ["Pd", "4i", 0, 0.5, 0.3704], ["In", "1c", 0.5, 0.5, 0], ["In", "2h", 0.5, 0.5, 0.2449], ["Bi", "1d", 0.5, 0.5, 0.5]], "relaxed_in": "r²SCAN", "before_relaxation": {"source": "a calculated one from the Alexandria database", "space_group": "P4/mmm", "cell": {"a": 4.054, "c": 16.318}, "sites": [["Pd", "1a", 0, 0, 0], ["Pd", "1b", 0, 0, 0.5], ["Pd", "2g", 0, 0, 0.2485], ["Pd", "4i", 0, 0.5, 0.1232], ["Pd", "4i", 0, 0.5, 0.3708], ["In", "1c", 0.5, 0.5, 0], ["In", "2h", 0.5, 0.5, 0.2445], ["Bi", "1d", 0.5, 0.5, 0.5]]}}, "values": {"formation_energy_eV_per_atom": -0.426, "energy_above_hull_meV_per_atom": 19, "cohesive_energy_eV_per_atom": 4.09, "band_gap_eV": 0.0, "states_at_fermi_level_per_eV_per_atom": 0.62, "unenhanced_sommerfeld_coefficient_mJ_per_K2_per_mol_of_atoms": 1.45, "density_g_per_cm3": 11.67, "volume_Å3_per_atom": 16.28, "magnetic_order": "none", "formation_energy_with_spin_orbit_eV_per_atom": -0.411, "band_gap_with_spin_orbit_eV": 0.0, "states_at_fermi_level_with_spin_orbit_per_eV_per_atom": 0.62, "dimensions_of_bonding": 3, "is_polar": false, "nearest_neighbours_Å": {"Pd–In": 2.81, "Pd–Pd": 2.81, "Pd–Bi": 2.84}, "neighbours": {"Pd1, Pd3 and Pd4": "8 Pd at 2.81 to 2.85 Å and 4 In at 2.81 to 2.84 Å [cuboctahedron]", "Pd2": "4 Bi at 2.84 Å and 8 Pd at 2.90 Å [cuboctahedron]", "Pd5": "8 Pd (2 at 2.81, 4 at 2.84 and 2 at 2.90 Å), 2 In at 2.85 Å and 2 Bi at 2.90 Å [cuboctahedron]", "In1 and In2": "12 Pd at 2.81 to 2.85 Å [cuboctahedron]", "Bi": "12 Pd (4 at 2.84 and 8 at 2.90 Å) [cuboctahedron]"}, "shortest_distances_of_other_pairs_Å": {"In–In": 3.96}, "lowest_mixture_of_other_formulas": [{"formula": "Pd3In", "space_group": "I4/mmm", "share_of_atoms": 0.5, "formation_energy_eV_per_atom": -0.503, "structure_is_from": "the Materials Project"}, {"formula": "Pd6InBi", "space_group": "P4/mmm", "share_of_atoms": 0.5, "formation_energy_eV_per_atom": -0.388, "structure_is_from": "Alexandria"}], "energy_above_that_mixture_meV_per_atom": 19}, "notes_on_the_results": {"notes": ["The relaxed crystal is itself among the listed phases, one from Alexandria.", "No lower state came from starting with parallel spins."]}, "run_times": {"relaxation_and_ground_state": ["The learned potential PET-MAD, first guess at the structure, which DFT may not use (16 atoms): 12 s on 4 vCPUs (AMD EPYC).", "Our DFT code, r²SCAN single point, 4 runs (16 atoms): from 25 s (32 k-points, spin-polarised) to 52 s (144 k-points, spin-polarised, light settings) on 4 vCPUs (Intel Xeon), summing to 2.4 min.", "Our DFT code, r²SCAN single point (16 atoms, 864 k-points): 18 s on 16 vCPUs (AMD EPYC).", "Our DFT code, r²SCAN relaxation (16 atoms, 243 k-points, 4 steps): 14 s on 16 vCPUs (AMD EPYC).", "Our DFT code, r²SCAN single point with band energies (16 atoms, 196 k-points, bands at 103 k-points): 18 s on 16 vCPUs (AMD EPYC).", "Our DFT code, r²SCAN single point with density of states (16 atoms, 98 k-points, 784-point k-mesh for the density of states): 16 s on 16 vCPUs (AMD EPYC).", "Our DFT code, r²SCAN+SOC single point with density of states (16 atoms, 98 k-points, 784-point k-mesh for the density of states): 52 s on 16 vCPUs (AMD EPYC).", "Together these used 42 vCPU-minutes."]}}